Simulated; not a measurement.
{"formula": "TlGaPaCl6", "space_group": "P-31c", "property": "orbital make-up of the electronic states", "method": {"name": "r²SCAN+rVV10, with Löwdin's projections of the states", "program": "our DFT code", "known_error": "In our tests on 61 crystals, our DFT code and VASP agreed within 0.05 eV on a centre and 1 point on a share nine times in ten, but another choice of orbitals often changes a share by 10 to 60% of itself, and typically moves a centre by 0.1 eV, or by 0.3 for an early metal's d and 0.7 for a metal's p."}, "notes": ["Our DFT code projects the states on free atoms' orbitals, made orthogonal by Löwdin's method, and our own script averages over energy, so counts and shares are approximate.", "A shell's centre is the mean energy of the middle 80% of its filled states, over all its element's atoms, and its marks are the means around their 10% and 90% points. Its count includes its share of the bonds, so a formally empty shell has one too.", "Energies are from the valence-band top, and states are counted down to −12 eV, or −17 for Tl 6s, Tl 6p, Ga 4s, Ga 4p, Pa 6d and Cl 3p. A shell may have gaps between its marks, so its centre is a mean and needn't be a level. Weight in a distant band can pull a mark far out, and the centre too.", "In reality the 5f states of Pa are much changed by spin–orbit coupling and by correlation, which are left out, so their figures are only a rough guide.", "The shares of the highest filled and the lowest empty state are means over any states that are degenerate with them. Those within 0.3 eV can differ, since a flatter band nearby can outweigh that state.", "The rest of the states lies in shells that aren't named, such as most elements' outer s, or in no orbital, as between the atoms. Most metals' empty p shells aren't projected on, so their neighbours' counts and shares take in part of that weight.", "The d shell of Pa is wide enough to take in part of the neighbours' states, so its weight in the filled states can be too high.", "These states are calculated without spin–orbit coupling, which would split Tl 6p.", "The remaining notes are on the crystal's structure and ground state.", "Few compounds of Pa have been made, so a missing competing phase is likelier than usual.", "A partly filled 5f shell has several states in r²SCAN, and a calculation can end in one that is up to 0.1 eV per atom above the lowest, with another gap and another ranking of the magnetic orders.", "r²SCAN puts the filled 5f levels of protactinium too high and the empty ones too low, so the real gap may be much wider than r²SCAN's, as it was by 1.5 to 2 eV in our tests of three dioxides.", "With spin–orbit coupling a gap in r²SCAN+rVV10 is usually too narrow, so it needn't be nearer the real one than the gap without.", "r²SCAN+rVV10 can choose the wrong magnetic order, or give one to a crystal that really has none."], "caution": "The crystal's structure or ground state is in some doubt; see the notes after the results.", "values": {"filled_shells": {"Tl 6s": {"electrons_per_atom": 2.0, "centre_eV": -5.04, "lower_mark_eV": -6.5, "upper_mark_eV": -2.7}, "Tl 6p": {"electrons_per_atom": 0.7, "centre_eV": null, "lower_mark_eV": null, "upper_mark_eV": -3.8}, "Ga 4s": {"electrons_per_atom": 2.0, "centre_eV": -3.96, "lower_mark_eV": -6.4, "upper_mark_eV": -1.9}, "Ga 4p": {"electrons_per_atom": 0.8, "centre_eV": null, "lower_mark_eV": null, "upper_mark_eV": -3.8}, "Pa 6d": {"electrons_per_atom": 2.1, "centre_eV": null, "lower_mark_eV": null, "upper_mark_eV": -3.7}, "Pa 5f": {"electrons_per_atom": 1.8, "centre_eV": -1.54, "lower_mark_eV": -4.2, "upper_mark_eV": 0.0}, "Cl 3p": {"electrons_per_atom": 5.3, "centre_eV": -4.15, "lower_mark_eV": -5.4, "upper_mark_eV": -3.2}}, "shares_within_0.3_eV_of_the_valence_band_top_percent": {"Pa 5f": 99}, "shares_within_0.3_eV_of_the_conduction_band_bottom_percent": {"Pa 5f": 86, "Cl 3p": 10, "Tl 6p": 1, "the rest": 3}, "shares_of_the_highest_filled_state_percent": {"Pa 5f": 100}, "shares_of_the_lowest_empty_state_percent": {"Pa 5f": 85, "Cl 3p": 8, "Tl 6p": 3, "the rest": 3}, "other_spins_edge_below_the_valence_band_top_eV": 1.76, "other_spins_edge_above_the_conduction_band_bottom_eV": 0.36, "top_and_bottom_have_opposite_spins": false}, "structure": {"cell": {"a": 7.475, "c": 12.251}, "sites": [["Tl", "2b", 0, 0, 0], ["Ga", "2c", "1/3", "2/3", 0.25], ["Pa", "2d", "2/3", "1/3", 0.25], ["Cl", "12i", 0.0317, 0.3815, 0.6285]], "relaxed_in": "r²SCAN+rVV10", "starting_structure": "a calculated one from the Alexandria database"}, "ground_state": {"method": "r²SCAN+rVV10", "program": "our DFT code", "energy_above_hull_meV_per_atom": 78, "magnetic_order": "ferromagnetic", "kind_of_order_is_decided_in_this_method": false}, "notes_on_the_results": {"notes": ["Part of Tl 6p lies far down, among the s bands, which pull its lower mark down to −16.2 eV, and can pull its centre too, which comes out at −6.60 eV, so neither is given as a value.", "Part of Ga 4p lies far down, among the s bands, which pull its lower mark down to −16.1 eV, and can pull its centre too, which comes out at −6.21 eV, so neither is given as a value.", "Part of Pa 6d lies far down, among the s bands, which pull its lower mark down to −16.5 eV, and can pull its centre too, which comes out at −6.96 eV, so neither is given as a value.", "The remaining notes are on the crystal's structure and ground state.", "The ground state's moments on protactinium are the spins alone, without the orbital moments that spin–orbit coupling brings. The real moments on protactinium, and their order, may be quite different, or they may vanish.", "The magnetic order is undecided, since the lowest states are too close to rank with confidence. The spins lie 7.5 Å or more apart and hardly couple, so they would be paramagnetic at all but the lowest temperatures."]}, "run_times": {"this_property": ["Our DFT code, r²SCAN+rVV10 single point with density of states (18 atoms, 48 k-points, 405-point k-mesh for the density of states, spin-polarised): 82 s on 16 vCPUs (Intel Xeon)."]}}